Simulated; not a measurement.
{"fragment": "Mo", "formula": "Mo", "covered_by": "Si*, 16 in the cell, or 11.8 a nm²", "face": "Mo₃Si(110)", "about": "Part of a network of reactions for the thermal atomic layer deposition of Mo3Si on itself. The slab was cut from the crystal at rev-vdW-DF2's lattice (a = 4.891 Å), and is 6.7 Å thick, with its lowest 44% of atoms held and Si outermost. In rev-vdW-DF2 it had the lowest surface energy of 15 endings of 5 low-index faces that aren't polar, each in its smallest cell, at chemical potentials midway between those of the film's equilibria with its two neighbouring solids. In rev-vdW-DF2's tests of this slab with Cl, CO and an adatom, a finer k-mesh than the energies' moved an energy of adsorption by up to 0.008 eV (0.5%), a wider cell (where the site was the same) by 0.005 eV (0.3%), and more held layers by 0.05 eV (3.1%), where the percentages are of those energies' mean size.", "method": "Plane-wave PAW DFT in our DFT code. rev-vdW-DF2 made the structures and vibrations, from starts that learned potentials proposed, and r²SCAN+rVV10, optB88-vdW and RPBE are single points on those structures. optB88-vdW is close kin to rev-vdW-DF2, so their agreement shows little. RPBE has no dispersion, so it binds large fragments too weakly, to the slab and to each other. A star marks what is adsorbed. Energies are electronic, with no zero-point energy unless they say so. PET-MAD ran with D3 dispersion. The slab is Mo48Si24, with its lowest 32 atoms held, in a cell of 1.35 nm² by 22.5 Å, with a dipole correction. Its k-mesh is 2×2 shifted for structures and 3×3 shifted for energies, which are extrapolated from a Gaussian smearing of 0.2 eV. Each energy had a search for lower electronic states. rev-vdW-DF2's also tested for a magnet, and the other methods have spin only where it found one. In a bond or a structure the slab's atoms are marked (s) and the layer's (l), and z is from the slab's highest atom under the layer alone. Atoms count as bonded within 1.22 times the sum of their covalent radii plus 0.1 Å, and hollows of different stacking aren't told apart. Wavenumbers are with the slab held still, so by the reduced mass the stretch of a bond to one of its atoms is too low, by up to about half where that atom is much the lighter. The layer is held still too, so the stretch of a heavy atom's bond to one of its light atoms can be several times too low. The layer serves as the surface. Its atoms stay near their places in the lowest arrangement found in which all touch the slab, and none of the slab's moves by over about 1.8 Å. Each energy is taken against that layer alone. Whatever the equation names is added to the whole layer. Whether such a layer would form, or last at a process's temperature, isn't tested here.", "the_layer_alone_in_rev-vdW-DF2": {"copies_by_their_bonds": {"Si to 2 Mo and 2 Si": 10, "Si to 3 Mo and 2 Si": 4, "Si to 1 Mo and 1 Si": 2}, "contacts_of_bonding_length_between_copies": {"Si–Si": 18}}, "known_errors": ["Against 9 binding energies of H, O and small molecules on Ru, Rh and Ir, derived from measurements, the mean absolute error was 0.33 eV (29% of the mean size) in rev-vdW-DF2, 0.49 (43%) in r²SCAN+rVV10, 0.33 (29%) in optB88-vdW and 0.29 (25%) in RPBE. In rev-vdW-DF2, all of them were too strong. RPBE's error is mostly that of NH₃ and two alkanes, which it binds too weakly or not at all. In rev-vdW-DF2, 7 differences between them of over 0.2 eV (0.61 on average) were 25% off, and 100% had the right sign. So rev-vdW-DF2 missed our pass mark (0.2 eV and 25%, with differences under 50% off and 85% right in sign). Trends between faces are barely tested. No measured case had a halogen, a precursor or a large ligand, or was on Mo or a compound.", "That check is of clean faces. Among spectators only two values were checked, water's binding among O on Ru and CO's barrier to burning among O on Rh (with 0.44 of a layer, against the measured 0.5), and the mean absolute error was 0.18 eV (20% of the mean size) in rev-vdW-DF2, 0.33 (37%) in r²SCAN+rVV10, 0.18 (21%) in optB88-vdW and 0.27 (30%) in RPBE. These are too few for a pass.", "A lower arrangement may exist. A fragment that is no step's reactant has seldom had such a start.", "Of 161 random states and tops on covered faces, a search twice as long from another seed found one lower by over 0.1 eV for 29 (18%), by 1.12 eV at most, and only a higher one for 25. It found one for 1 of the 2 that had none.", "In 14 random cases with no spin in the narrower cells, VASP's r²SCAN+rVV10 gave the saddles' heights over their two ends within 0.008 eV of this program's on average (1.0% of their mean size), and 0.04 eV at worst."], "search": "The learned potential PET-MAD relaxed 32 starts. Another learned potential relaxed the lowest again, with more starts. DFT relaxed 3 of the proposed structures.", "reaction": "Mo(solid) → Mo*", "its_energy_eV": {"covered": {"rev-vdW-DF2": 0.24, "r²SCAN+rVV10": 0.27, "optB88-vdW": 0.4, "RPBE": 0.14, "range": "0.26 eV, 99% of their mean size (0.16 eV without RPBE)", "signs": "agree"}, "clean": {"rev-vdW-DF2": 1.19, "r²SCAN+rVV10": 1.27, "optB88-vdW": 1.19, "RPBE": 1.09}}, "rise_from_the_clean_face_eV": {"rev-vdW-DF2": -0.95, "r²SCAN+rVV10": -1.0, "optB88-vdW": -0.79, "RPBE": -0.95, "range": "0.21 eV, 23% of their mean size (0.21 eV without RPBE)", "signs": "agree"}, "in_rev-vdW-DF2": {"bonded": "Mo to 2 Mo and 6 Si", "bonded_on_the_clean_face": "Mo to 3 Mo and 3 Si", "bonds_to_the_slab_Å": {"Mo1–Si(s)": [2.5, 2.75], "Mo1–Si(l)": [2.5, 2.56, 2.59, 2.65], "Mo1–Mo(s)": [2.63, 2.98]}, "bader_charge_e": 0.23, "work_function_eV": {"the_layer_alone": 4.67, "with_it": 4.67}, "wavenumbers_cm-1": "138 168 209", "structure_Å": "Mo1 0.00 0.00 1.64; Mo(s) 0.29 -1.96 -0.57; Mo(s) -0.58 1.05 -0.70; Si(s) -2.07 -0.97 0.10; Si(s) 1.83 0.19 -0.05; Si(l) 2.34 0.69 2.43; Si(l) -2.25 1.09 1.57; Si(l) 0.45 2.50 1.15; Si(l) 1.82 -1.92 1.56"}, "doubts": ["Some of these results are doubtful; see the notes after them."], "notes_on_the_results": {"doubts": ["Mo* moves distant atoms of the slab or the layer by up to 0.7 Å, so its energy may include a change of the face itself."]}, "run_times": ["a search for a fragment's layers with the learned potential PET-MAD (104 atoms): 2,033 s on 16 vCPUs (AMD EPYC).", "anneals by molecular dynamics, and relaxations with a learned potential, and not DFT (88 atoms): 132 s on one shared H100.", "relaxations with a learned potential, and not DFT, 2 runs (88 to 89 atoms): 1 to 9 s each on one shared H100.", "rev-vdW-DF2 relaxation of a slab in our DFT code, 8 runs (88 to 89 atoms): 68 to 445 s each on 16 vCPUs (AMD EPYC, Intel Xeon).", "rev-vdW-DF2 single point on a slab in our DFT code, with a search for lower electronic states, 3 runs (88 to 89 atoms): 62 to 509 s each on 16 vCPUs (AMD EPYC, Intel Xeon).", "a search for a fragment's poses with the learned potential PET-MAD (89 atoms): 118 s on 16 vCPUs (AMD EPYC).", "r²SCAN+rVV10 single point on a slab in our DFT code, with a search for lower electronic states, 2 runs (88 to 89 atoms): 142 to 303 s each on 16 vCPUs (AMD EPYC, Intel Xeon).", "optB88-vdW single point on a slab in our DFT code, with a search for lower electronic states, 2 runs (88 to 89 atoms): 42 to 98 s each on 16 vCPUs (AMD EPYC, Intel Xeon).", "RPBE single point on a slab in our DFT code, with a search for lower electronic states, 2 runs (88 to 89 atoms): 33 to 81 s each on 16 vCPUs (AMD EPYC, Intel Xeon).", "rev-vdW-DF2 force constants of an adsorbate by finite differences in our DFT code (89 atoms): 108 s on 16 vCPUs (AMD EPYC)."]}